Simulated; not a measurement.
{"reaction": "MoCpEt(CO)3 → MoCp(CO)3 + Et", "what": "Loss of Et from tricarbonyl(cyclopentadienyl)(ethyl)molybdenum as a radical, in the gas", "ligands": {"Cp": "cyclopentadienyl", "Et": "ethyl", "CO": "carbonyl"}, "about": "Each species is calculated as one uncharged molecule in vacuum, in its lowest form found, whatever its form in a real solid, liquid or vapour. Molecules are chosen to fill series, and some have never been made.", "series": ["Loss of X from MoCp(CO)3X as a radical, in the gas"], "method": {"program": "The DFT code, in Gaussian basis sets, with all electrons and scalar relativity (X2C).", "structures": "Shapes, conformers and spins were searched with the learned potential OrbMol-v2. The lowest few of each spin were then relaxed in PBE0-D3(BJ), which also gave the harmonic vibrations. That used x2c-TZVPPall on C and H, and the energies' basis on other atoms.", "energies": "Single points on those structures, each with a search for lower electronic states, in x2c-TZVPPall (quadruple zeta from K on) with added diffuse functions, and with no counterpoise correction. Open shells are unrestricted, and so is a singlet where that lowers it. Each species has the spin that is lowest in ωB97M-V, which is the main method. ωB97M(2) is a double hybrid. Its second-order term can fail badly for a partly filled d shell, above all in the first row.", "CCSD(T)": "On restricted Hartree–Fock orbitals, in x2c-TZVPPall, plus MP2's change on going to x2c-QZVPPall with added diffuse functions. Hf to Hg instead have cc-pwCVTZ-PP and cc-pwCVQZ-PP, with core potentials. The valence is correlated, with any shells just under it, and the rest is frozen. It isn't extrapolated to a complete basis.", "thermal_terms": "An ideal gas at 1 bar, of rigid rotors with PBE0-D3(BJ)'s unscaled harmonic vibrations. The entropy of modes under about 100 cm⁻¹ is damped by Grimme's formula. Only one conformer counts, so entropies and free energies of floppy molecules are rough. All the methods share these terms, and the spin–orbit shift.", "charges_and_bond_orders": "Intrinsic charges and spin populations come from the DFT code's own form of intrinsic atomic orbitals, and bond orders are Wiberg–Mayer indices in similar orbitals.", "spin_orbit_coupling": "Its shift is that of self-consistent two-component PBE0, in a triple-zeta basis with spin–orbit core potentials on heavy atoms. A light degenerate radical has its first-order lowering instead, and a free F, Cl or Br atom has its hydride's shift plus that lowering (an atom's from the DFT code's built-in PBE atom)."}, "check_against_measurements": "On 30 measured transition metals' bond enthalpies (nearly all to F, Cl or methyl, and none of them to Zr or Hf), ωB97M-V is off by a mean of 18 kJ/mol (4.8%), and passes the marks that were set beforehand. Its changes between like molecules are 23% off, and 47 of the 49 clear ones have the right sign. The other methods' mean errors are PBE0-D3(BJ) 3.7%, r²SCAN-D4 6.2%, ωB97M(2) 5.3%, CCSD(T) 3.8% on 25. CCSD(T)'s leaves out 1 case with a free Cu atom or opposed spins, withheld by a rule made after this check showed that such values can be far off.", "check_of_the_search": "Of 139 random reactions that were searched again, with 2.5 times the effort and other random starts, 0 of 263 species and 2 of 32 saddles came out over 4 kJ/mol lower. The largest fall in a barrier was 41 kJ/mol (13%). The reaction enthalpies moved by a mean of 0.1 kJ/mol (0.04%). That leaves out 1 whose repeat hadn't ended.", "products_less_reactants": {"enthalpy_at_298_K_kJ_per_mol": {"ωB97M-V": 175.1, "PBE0-D3(BJ)": 168.3, "r²SCAN-D4": 157.9, "ωB97M(2)": 190.6, "CCSD(T)": 187.1}, "agreement": "The 5 values agree on its sign. They span 33 kJ/mol, or 19% of ωB97M-V's.", "its_parts_kJ_per_mol": {"ωB97M-V electronic energy": 189.7, "spin–orbit shift": -0.1, "PBE0-D3(BJ) zero-point energy": -18.9, "heating to 298 K": 4.4}, "PBE0-D3(BJ)_entropy_at_298_K_J_per_mol_K": 206, "ωB97M-V_Gibbs_energy_at_1_bar_kJ_per_mol": {"298 K": 114, "500 K": 72, "700 K": 31}, "D3(BJ)_dispersion's_part_of_PBE0's_value_kJ_per_mol": 20.7}, "the_broken_bond_in_PBE0-D3(BJ)": {"ligand": "Et", "distances_Å": {"Mo–C": 2.333}, "bond_order": 0.6, "relaxed_force_constant_N_per_m": 120, "ligand's_intrinsic_charge_e": -0.16, "ligand's_Bader_charge_e": -0.22, "electronic_energy_to_part_the_unrelaxed_fragments_kJ_per_mol": 224, "their_relaxation_afterwards_kJ_per_mol": {"the rest": -9, "the ligand": -33}}, "ceilings_on_the_rate": {"method": "A rough ceiling, as no path was searched: the equilibrium constant, times the rate at which the two products would rejoin if every collision of hard spheres 5 Å across did so, and at most kT/h. A barrier to rejoining, a change of spin or the need to line up makes the real rate lower, perhaps by powers of ten. It's the forward rate alone, in the high-pressure limit, so a small molecule at a reactor's pressure can be far slower, and a surface far faster. The rates aren't checked against measurements, and an error of 10 kJ/mol changes one 8-fold at 300 °C. The methods share their entropies, whose error can be tenfold too, and isn't in the spread.", "200 °C": {"log10_of_the_rate_per_s": {"ωB97M-V": 1.3, "PBE0-D3(BJ)": 2.1, "r²SCAN-D4": 3.2, "ωB97M(2)": -0.4, "CCSD(T)": 0.0}, "spread_across_methods_in_powers_of_ten": 3.6, "in_ωB97M-V": {"set_by": "the products' parting", "ΔH_kJ_per_mol": 175, "log10_of_the_prefactor_of_exp(−ΔH/RT)_per_s": 20.6}}, "300 °C": {"log10_of_the_rate_per_s": {"ωB97M-V": 4.6, "PBE0-D3(BJ)": 5.2, "r²SCAN-D4": 6.2, "ωB97M(2)": 3.2, "CCSD(T)": 3.5}, "spread_across_methods_in_powers_of_ten": 3.0, "in_ωB97M-V": {"set_by": "the products' parting", "ΔH_kJ_per_mol": 174, "log10_of_the_prefactor_of_exp(−ΔH/RT)_per_s": 20.5}}, "400 °C": {"log10_of_the_rate_per_s": {"ωB97M-V": 6.9, "PBE0-D3(BJ)": 7.5, "r²SCAN-D4": 8.3, "ωB97M(2)": 5.7, "CCSD(T)": 6.0}, "spread_across_methods_in_powers_of_ten": 2.5, "in_ωB97M-V": {"set_by": "the products' parting", "ΔH_kJ_per_mol": 173, "log10_of_the_prefactor_of_exp(−ΔH/RT)_per_s": 20.4}}}, "species": [{"species": "MoCpEt(CO)3", "name": "tricarbonyl(cyclopentadienyl)(ethyl)molybdenum", "formula": "C10H10MoO3", "spin": "singlet", "spins_tried": ["singlet", "triplet", "quintet"], "starts_relaxed": {"by the learned potential": 46, "by DFT, until clearly higher": 9}, "in_PBE0-D3(BJ)": {"bonds_to_the_centre": [{"ligand": "Cp", "count": 1, "binds": "by 5 of its 5 possible donor atoms", "distances_Å": {"Mo–C": [2.323, 2.323, 2.357, 2.357, 2.377]}, "sum_of_those_bonds'_orders": 1.19, "ligand's_intrinsic_charge_e": -0.24}, {"ligand": "Et", "count": 1, "distances_Å": {"Mo–C": 2.333}, "bond_order": 0.6, "relaxed_force_constant_N_per_m": 120, "ligand's_intrinsic_charge_e": -0.16}, {"ligand": "CO", "count": 3, "distances_Å": {"Mo–C": 1.968}, "bond_order": 0.99, "relaxed_force_constant_N_per_m": 283, "ligand's_intrinsic_charge_e": -0.06}], "angles_degrees": {"C–Mo–C": [72, 79, 106, 131], "C–Mo–Cp": [111, 119, 126]}, "centre's_charge_e": {"intrinsic": 0.58, "Bader": 1.38}, "dipole_moment_D": 3.92, "highest_filled_level_eV": -6.39, "orbital_gap_eV": 5.13, "zero_point_energy_kJ_per_mol": 462.6, "entropy_at_298_K_J_per_mol_K": 500, "strongest_harmonic_infrared_bands_[cm⁻¹,km/mol]": [[517, 72], [595, 75], [828, 74], [2040, 2048], [2115, 693]], "atoms_Å": "Mo 0.000 0.000 0.000; C -0.529 -1.710 1.564; C -1.496 -0.686 1.688; C -2.196 -0.601 0.458; C -1.653 -1.576 -0.424; C -0.619 -2.259 0.264; H 0.176 -2.006 2.325; H -1.678 -0.088 2.567; H -3.015 0.066 0.241; H -1.987 -1.779 -1.429; H -0.018 -3.064 -0.128; C 3.141 0.905 0.933; C 1.979 -0.016 1.236; H 2.870 1.958 1.022; H 3.961 0.724 1.637; H 3.541 0.753 -0.070; H 2.297 -1.057 1.163; H 1.625 0.148 2.255; C 1.478 -0.340 -1.253; O 2.323 -0.592 -1.984; C 0.274 1.817 0.703; O 0.395 2.864 1.151; C -0.537 1.098 -1.543; O -0.852 1.736 -2.441"}}, {"species": "MoCp(CO)3", "name": "tricarbonyl(cyclopentadienyl)molybdenum", "formula": "C8H5MoO3", "spin": "doublet", "⟨S²⟩_in_ωB97M-V": 0.756, "spins_tried": ["doublet", "quartet", "sextet"], "starts_relaxed": {"by the learned potential": 38, "by DFT, until clearly higher": 4}, "in_PBE0-D3(BJ)": {"bonds_to_the_centre": [{"ligand": "Cp", "count": 1, "binds": "by 5 of its 5 possible donor atoms", "distances_Å": {"Mo–C": [2.325, 2.325, 2.355, 2.356, 2.38]}, "sum_of_those_bonds'_orders": 1.22, "ligand's_intrinsic_charge_e": -0.27}, {"ligand": "CO", "count": 2, "distances_Å": {"Mo–C": 1.986}, "bond_order": 1.05, "relaxed_force_constant_N_per_m": 250, "ligand's_intrinsic_charge_e": -0.09}, {"ligand": "CO", "count": 1, "distances_Å": {"Mo–C": 1.957}, "bond_order": 1.09, "relaxed_force_constant_N_per_m": 293, "ligand's_intrinsic_charge_e": -0.08}], "angles_degrees": {"C–Mo–C": [82, 99], "C–Mo–Cp": [119, 128]}, "centre's_charge_e": {"intrinsic": 0.54, "Bader": 1.29}, "centre's_intrinsic_spin_population": 0.66, "dipole_moment_D": 4.03, "highest_filled_level_eV": -6.3, "orbital_gap_eV": 2.75, "zero_point_energy_kJ_per_mol": 287.9, "entropy_at_298_K_J_per_mol_K": 450, "strongest_harmonic_infrared_bands_[cm⁻¹,km/mol]": [[500, 44], [610, 43], [821, 62], [2028, 2376], [2109, 798]], "atoms_Å": "Mo 0.000 0.000 0.000; C 1.435 -1.849 -0.259; C 1.212 -1.265 -1.529; C -0.171 -1.411 -1.841; C -0.791 -2.084 -0.761; C 0.201 -2.362 0.211; H 2.382 -1.909 0.254; H 1.961 -0.816 -2.161; H -0.653 -1.091 -2.750; H -1.834 -2.354 -0.697; H 0.041 -2.864 1.153; C -1.753 0.772 0.526; O -2.781 1.205 0.785; C 0.070 1.611 -1.110; O 0.115 2.543 -1.777; C 1.182 1.088 1.167; O 1.900 1.709 1.808"}}, {"species": "Et", "name": "ethyl radical", "formula": "C2H5", "smiles": "[CH2]C", "spin": "doublet", "⟨S²⟩_in_ωB97M-V": 0.753}], "run_times": ["search over shapes, conformers and spins, with the learned potential OrbMol-v2, 3 runs (7 to 24 atoms): 14 to 305 s each on 4 vCPUs (AMD EPYC, Intel Xeon).", "PBE0-D3(BJ) relaxations and vibrations, in the DFT code (24 atoms): 1,159 s on 16 vCPUs (AMD EPYC).", "single points in four functionals, with PBE0's charges and bond orders, in the DFT code (24 atoms): 148 s on 16 vCPUs (AMD EPYC).", "PBE0-D3(BJ) relaxations and vibrations, in the DFT code (17 atoms): 993 s on 8 vCPUs (AMD EPYC).", "single points in four functionals, with PBE0's charges and bond orders, in the DFT code (17 atoms): 294 s on 8 vCPUs (AMD EPYC).", "PBE0-D3(BJ) relaxations and vibrations, in the DFT code (7 atoms): 20 s on 4 vCPUs (AMD EPYC).", "single points in four functionals, with PBE0's charges and bond orders, in the DFT code (7 atoms): 19 s on 4 vCPUs (AMD EPYC).", "PBE0 single points without and with spin–orbit coupling, in the DFT code, 2 runs (17 to 24 atoms): 22 to 96 s each on 8 vCPUs (AMD EPYC).", "CCSD(T) in a triple-zeta basis, and MP2 in a quadruple-zeta one, in the DFT code, 2 runs (17 to 24 atoms): 54 to 101 s each on one H200.", "PBE0 single points without and with spin–orbit coupling, in the DFT code (7 atoms): 6 s on 4 vCPUs (AMD EPYC).", "CCSD(T) in a triple-zeta basis, and MP2 in a quadruple-zeta one, in the DFT code (7 atoms): 9 s on 4 vCPUs (AMD EPYC).", "PBE0-D3(BJ) single points of the two unrelaxed fragments, in the DFT code (17 atoms): 18 s on 8 vCPUs (AMD EPYC)."]}